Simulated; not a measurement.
{"formula": "Cu2CdSnTe3S", "space_group": "Cm", "property": "electric field gradients and quadrupole couplings", "method": {"name": "r²SCAN+rVV10", "program": "dft", "known_error": "In our tests on 74 crystals, 83 quadrupole couplings of various elements lay typically 10% from the measured ones, and within 25% four times in five, though small ones can be far off."}, "notes": ["The gradients are for atoms at rest. Vzz is the tensor's principal value of largest size. A coupling is the size of eQVzz/h, for the isotope's tabulated quadrupole moment Q (Stone, IAEA, INDC(NDS)-0833, 2021). A site's number counts its element's sites in the structure's order.", "Spin–orbit coupling is left out, which can move the gradients at and beside Sn and Te. In our tests it moved some heavy elements' by next to nothing, and Bi's in Bi₂Se₃ by over half.", "The remaining notes are on the crystal's structure and ground state.", "The ground state's two gaps alone don't show whether spin–orbit coupling has inverted the bands.", "r²SCAN+rVV10 puts Cu's and Ag's filled d levels too high, so such a compound's gap is typically 0.6 to 1.1 eV too narrow, and can close."], "values": {"sites": {"Cu": {"Vzz_1e21_V_per_m2": -2.0, "asymmetry": 0.33, "Vzz_axis": "at 14° to its shortest bond (to S)", "isotope": "63Cu", "quadrupole_coupling_size_MHz": 10.7, "highest_NQR_line_MHz": 5.43}, "Cd": {"Vzz_1e21_V_per_m2": -1.4, "asymmetry": 0.01}, "Sn": {"Vzz_1e21_V_per_m2": 3.73, "asymmetry": 0.02}, "Te1": {"Vzz_1e21_V_per_m2": 38.1, "asymmetry": 0.16}, "Te2": {"Vzz_1e21_V_per_m2": 39.8, "asymmetry": 0.44}, "S": {"Vzz_1e21_V_per_m2": 8.92, "asymmetry": 0.19, "isotope": "33S", "quadrupole_coupling_size_MHz": 15.0, "highest_NQR_line_MHz": 7.53}}}, "structure": {"cell": {"a": 8.544, "b": 8.569, "c": 7.3, "beta": 125.2}, "sites": [["Cu", "4b", 0, 0.2241, 0], ["Cd", "2a", 0.4687, 0, 0.4588], ["Sn", "2a", 0.0053, 0, 0.4693], ["Te", "2a", 0.6062, 0, 0.1873], ["Te", "4b", 0.1336, 0.25, 0.763], ["S", "2a", 0.101, 0, 0.2046]], "relaxed_in": "r²SCAN+rVV10", "starting_structure": "a calculated one from the Open Quantum Materials Database"}, "ground_state": {"method": "r²SCAN+rVV10", "program": "dft", "energy_above_hull_meV_per_atom": 32, "magnetic_order": "none"}, "notes_on_the_results": {"notes": ["By Löwdin's projections, Cu's d orbitals hold 9.82 electrons, and dxy + dx²−y² − (dxz + dyz)/2 − dz² is +0.02, with z along the axis of Vzz. These counts move charge from anions to cations, so they compare only between sites with like neighbours, and to about 0.03 electron. A positive imbalance makes Vzz more positive, but uneven p orbitals, which aren't counted, often outweigh it."]}, "run_times": {"this_property": ["r²SCAN+rVV10 single point with electric field gradients (8 atoms, 180 k-points): 33 s on 4 vCPUs (AMD EPYC).", "r²SCAN+rVV10 single point (8 atoms, 180 k-points): 40 s on 4 vCPUs (AMD EPYC).", "Together these used 4.9 vCPU-minutes."]}}